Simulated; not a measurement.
{"formula": "Bi2MnSnO6", "space_group": "R3", "property": "magnetic ordering temperature, exchange couplings and magnons", "method": {"name": "r²SCAN+U (U = 1.7 eV on Mn) fit to collinear orders' energies, with a classical Monte Carlo", "program": "The DFT code and UppASD 6.0.2", "known_error": "On oxides and fluorides with a U it was mostly too low, and came within a quarter of the measured ordering temperature for 7 of 9 in our first test but only 1 of 11 in a second, where it gave 0.1 to 2 times the measured one, and it was far too high for a ferromagnetic iodide."}, "notes": ["These values belong to the calculated collinear order, which may well not be the real one, and another order would have others.", "The couplings are from the energies of collinear orders, with the relaxed crystal held. 12 runs were made, in cells of up to 40 atoms. The k-meshes have 16 to 36 points.", "The model leaves out anisotropy, which can hold a collinear order against a small gain.", "The Curie–Weiss temperature is much rougher than an ordering temperature, and can have the wrong sign where couplings compete.", "A coupling's neighbours are the number of such pairs that an atom of its first site has, on average.", "With the same couplings, quantum spins S would have mean-field and Curie–Weiss temperatures (S + 1)/S times as large as these classical ones.", "With a U the couplings and magnons may still be too strong. Classical spins order too low, which can hide that in the temperature.", "The values leave out spin–orbit coupling.", "The remaining notes are on the crystal's structure and ground state.", "In our tests on oxides, the gap in r²SCAN with a U missed measured ones by 0.5 eV on average, and was about as often too wide as too narrow.", "With spin–orbit coupling a gap in r²SCAN+U is usually too narrow, so it needn't be nearer the real one than the gap without.", "r²SCAN+U can choose the wrong magnetic order, or give one to a crystal that really has none."], "caution": "Some of these results are doubtful; see the notes after them.", "structure": {"cell": {"a": 5.786, "c": 14.419}, "sites": [["Bi", "3a", 0, 0, 0], ["Bi", "3a", 0, 0, 0.4983], ["Mn", "3a", 0, 0, 0.2215], ["Sn", "3a", 0, 0, 0.7122], ["O", "9b", 0.095, 0.3506, 0.7767], ["O", "9b", 0.0969, 0.7238, 0.2787]], "relaxed_in": "r²SCAN+U (U = 1.7 eV on Mn)", "starting_structure": "a calculated one from the Alexandria database"}, "values": {"neel_temperature_K": 3.4, "mean_field_temperature_K": 9.7, "curie_weiss_temperature_K": -27, "model_keeps_the_order": false, "magnon_bandwidth_meV": null, "mean_spins_with_what_they_induce_μB": {"Mn": 5.0}, "chief_couplings": [{"pair": "Mn–Mn", "distance_Å": 5.79, "neighbours": 6, "spins": "67% opposed", "J_meV": -0.69}, {"pair": "Mn–Mn", "distance_Å": 5.85, "neighbours": 6, "spins": "67% opposed", "J_meV": -0.5}, {"pair": "Mn–Mn", "distance_Å": 8.23, "neighbours": 6, "spins": "parallel", "J_meV": 0.02}]}, "ground_state": {"method": "r²SCAN+U", "program": "dft", "energy_above_hull_meV_per_atom": 38, "magnetic_order": "antiferromagnetic"}, "notes_on_the_results": {"notes": ["They are fitted to E = −Σ J e·e over pairs of unit vectors, so a positive J favours parallel spins. There are 3 couplings, out to 8.2 Å, which take in those of longer bonds. The fit misses the energies by 0.00 meV per spin, where those energies span 4.8 meV per spin.", "All of one atom's couplings add up to: Mn +2.51 meV. In such a sum each counts as positive where it favours this order. In the model, parallel spins lie 4.8 meV per spin above this order, with the structure held.", "Cooled in UppASD, the model ends in a spiral or canted state, 0.01 meV per spin below this order. That gain is 0.7% of the cooled state's energy. In that state the Mn–Mn pairs at 5.79 Å that are parallel in this order have a mean cosine of −0.94, and the Mn–Mn pairs at 5.79 Å that are opposed in this order have a mean cosine of −0.09.", "In a classical Monte Carlo (UppASD) the cooled state orders at 3.4 K, against 9.7 K in mean field. That state isn't the collinear order that was calculated, but is nearly level with it and has no net moment either, so its temperatures are taken for the crystal's. Couplings that oppose this order cancel 49% of those that favour it. The Monte Carlo's figure is sensitive to errors in that share."]}, "run_times": {"this_property": ["r²SCAN+U single point, 10 runs (spin-polarised): from 9 s (20 atoms, 32 k-points) to 25 s (40 atoms, 3×3×3 k-mesh) on 16 vCPUs (AMD EPYC), summing to 2.7 min.", "r²SCAN+U single point, 2 runs (20 atoms, 32 k-points, spin-polarised): 13 to 18 s each on 4 vCPUs (AMD EPYC).", "UppASD, classical Heisenberg Monte Carlo temperature scan with the model's ground state (2 spins and 18 couplings per cell, supercells of some thousands of spins): 30 s on 16 vCPUs (Intel Xeon).", "Together these used 54 vCPU-minutes."]}}